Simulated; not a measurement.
{"formula": "Mg2FeF6", "space_group": "P4_2/mnm", "property": "lattice thermal conductivity", "of": {"temperature_K": 300}, "method": {"name": "the phonons' Boltzmann equation with three-phonon, four-phonon and isotope scattering but none by spins, and wave-like tunnelling between branches, on forces from r²SCAN+U", "program": "The DFT code, phono3py 4.13 and FourPhonon 1.3, with our own scripts for the force constants", "known_error": "In our test of r²SCAN near 300 K on 44 crystals that are bonded in three dimensions, it lay typically 13% above single crystals' measured values and 50% above polycrystals', and one in ten was off by a factor of 2. None of those was a metal or a magnet, or held hydrogen."}, "notes": ["The conductivity is a mean over directions, for the perfect lattice as it is at 0 K, whether or not that survives to this temperature.", "The force constants were fitted to the forces in 66 randomly displaced supercells, with Born charges found by perturbation theory with PBEsol+U, on the crystal as relaxed in that, with a U of 3.5 eV on Fe.", "The forces are those of the ferromagnetic state that was calculated, at 0 K. Heat that the spins carry is left out, and so is their scattering of phonons. That scattering would lower the lattice's part, above all where the spins are disordered. In our test at 300 K, MnF₂, MnO and MnTe, and NiO and Fe₂O₃ with a U, came out at 0.7 to 1.4 times their measured conductivities, but Cr₂O₃ at 3.4 times.", "The strongest bonds set the cubic forces' share, which says little of a loosely held atom.", "The carriers' medians are weighted by the heat that each mode carries, and that of the free path needn't be the product of the other two. These medians follow whichever modes still carry the heat, so more scattering can raise them.", "Branches are counted from the lowest at each wavevector.", "The phonons' mesh has 405 wavevectors, and a listed mode's share of the heat is that of all its equivalent wavevectors together. The modes nearest Γ also stand for the longer waves that the mesh misses, so their shares, and those of the lowest frequencies, depend on the mesh.", "Tunnelling between branches is in the conductivity, and is left out of the shares of the heat and of the medians.", "The crystal is taken as perfectly ordered, and any mixing of its elements on one kind of site, as in a solid solution, would usually lower the conductivity, and greatly if their masses differ widely.", "An element's sites are numbered in the order in which the structure lists them.", "The heat capacity and the diffusivity too are the vibrations' alone.", "Wavevectors q are in the reciprocal axes of the conventional cell.", "The remaining notes are on the crystal's structure and ground state.", "In our tests on five chlorides and bromides, the gap in r²SCAN with a U was up to 1.5 eV too narrow. We have tested no fluoride, whose gap may be several eV too narrow.", "r²SCAN+U can choose the wrong magnetic order, or give one to a crystal that really has none."], "caution": "The crystal's structure or ground state is in some doubt; see the notes after the results.", "values": {"conductivity_W_per_m_K": 10, "conductivity_by_axis_W_per_m_K": {"a": 9.8, "b": 9.8, "c": 11}, "isotopically_pure_conductivity_W_per_m_K": 10, "conductivity_in_100_nm_grains_W_per_m_K": 7.9, "conductivity_by_axis_within_one_100_nm_grain_W_per_m_K": {"a": 7.6, "b": 7.6, "c": 8.3}, "frequency_below_which_heat_is_carried_in_100_nm_grains_cm-1": {"50%": 113, "90%": 266}, "percent_of_heat_by_the_lowest_three_branches_in_100_nm_grains": 46, "lattice_thermal_diffusivity_mm2_per_s": 3.4, "isochoric_heat_capacity_MJ_per_m3_K": 3.03, "heat_carriers": {"median_free_path_nm": 20, "median_speed_km_per_s": 3.2, "median_lifetime_ps": 5.6, "percent_of_heat_capacity_that_carries_half_the_heat": 2.3}, "frequency_below_which_heat_is_carried_cm-1": {"50%": 100, "90%": 247}, "percent_of_heat_by_frequency_cm-1": {"0 to 50": 17, "50 to 100": 32, "100 to 150": 24, "150 to 200": 8, "200 to 250": 8, "250 to 300": 4, "300 to 350": 2, "over 350": 3}, "percent_of_heat_by_branch": {"1": 26, "2": 15, "3": 14, "4": 5, "5": 3, "6": 3, "7 to 54": 33}, "modes_that_carry_the_most_heat": [{"branch": 3, "at": "q = (1/9, 0, 1/5)", "equivalent_wavevectors": 8, "frequency_cm-1": 71, "speed_km_per_s": 6.5, "lifetime_ps": 12, "percent_of_heat": 3.4}, {"branch": 3, "at": "q = (1/9, 0, 0)", "equivalent_wavevectors": 4, "frequency_cm-1": 49, "speed_km_per_s": 6.0, "lifetime_ps": 21, "percent_of_heat": 3.2}, {"branch": 1, "at": "q = (1/9, 0, 1/5)", "equivalent_wavevectors": 8, "frequency_cm-1": 36, "speed_km_per_s": 3.4, "lifetime_ps": 39, "percent_of_heat": 3.0}, {"branch": 3, "at": "q = (0, 0, 1/5)", "equivalent_wavevectors": 2, "frequency_cm-1": 52, "speed_km_per_s": 7.2, "lifetime_ps": 26, "percent_of_heat": 2.4}, {"branch": 1, "at": "q = (1/9, 0, 0)", "equivalent_wavevectors": 4, "frequency_cm-1": 28, "speed_km_per_s": 3.5, "lifetime_ps": 42, "percent_of_heat": 2.0}, {"branch": 1, "at": "q = (2/9, 1/9, 0)", "equivalent_wavevectors": 8, "frequency_cm-1": 58, "speed_km_per_s": 5.4, "lifetime_ps": 12, "percent_of_heat": 1.9}, {"branch": 1, "at": "q = (2/9, 1/9, 1/5)", "equivalent_wavevectors": 16, "frequency_cm-1": 59, "speed_km_per_s": 3.8, "lifetime_ps": 12, "percent_of_heat": 1.8}, {"branch": 2, "at": "q = (1/9, 0, 1/5)", "equivalent_wavevectors": 8, "frequency_cm-1": 47, "speed_km_per_s": 4.5, "lifetime_ps": 12, "percent_of_heat": 1.6}], "heat_capacity_weighted_anharmonic_linewidth_percent_of_frequency": 1.6, "cubic_forces_at_classical_thermal_displacements_percent_of_harmonic": 20, "four_phonon_percent_of_heat_carrying_phonons_scattering": 10, "tunnelling_percent_of_conductivity": 7}, "structure": {"cell": {"a": 4.662, "c": 9.37}, "sites": [["Mg", "4e", 0, 0, 0.3323], ["Fe", "2a", 0, 0, 0], ["F", "4f", 0.3075, 0.3075, 0], ["F", "8j", 0.2988, 0.2988, 0.326]], "relaxed_in": "r²SCAN+U (U = 2.5 eV on Fe)", "starting_structure": "a calculated one from the Alexandria database"}, "ground_state": {"method": "r²SCAN+U", "program": "dft", "energy_above_hull_meV_per_atom": 6, "magnetic_order": "ferromagnetic", "kind_of_order_is_decided_in_this_method": false}, "notes_on_the_results": {"notes": ["The conductivity would be 11% higher without four-phonon scattering, and unchanged in the relaxation-time approximation.", "Our own correction for the longest sound waves, which phono3py's mesh samples poorly, gives 9% of the conductivity.", "The grains' walls are taken to scatter every phonon. The conductivity in grains includes 0.73 W/(m K) of tunnelling, which was calculated again with the walls' scattering added to the modes' widths. The values by axis within one grain include tunnelling.", "Tunnelling isn't calculated again for the mean values without four-phonon scattering and with one isotope of each element, but is held at 0.72 W/(m K).", "By the fitted force constants, the lowest optical mode at Γ is 73 cm⁻¹, moving the atoms mostly perpendicular to c, with 100% of its kinetic energy on F (72% on F2 and 28% on F1); and the lowest mode of the waves that double the cell, at Z, is 59 cm⁻¹, moving the atoms mostly perpendicular to c, with 52% of its kinetic energy on F (37% on F2 and 14% on F1), 27% on Fe and 21% on Mg. A mode can be low because its atoms are heavy, so these shares needn't show which atom is held most loosely.", "A separate calculation of its harmonic spectrum, by frozen waves, found no imaginary mode at its own wavevectors.", "The remaining notes are on the crystal's structure and ground state.", "The magnetic order is undecided, since the lowest states are too close to rank with confidence."]}, "run_times": {"this_property": ["Drawing of randomly displaced supercells: 2 s on 4 vCPUs (Intel Xeon).", "r²SCAN+U single point, 70 runs (spin-polarised): from 21 s (54 atoms, 6 k-points) to 5.9 min (90 atoms, 2×2×2 k-mesh) on 16 vCPUs (AMD EPYC), summing to 58 min.", "PBEsol+U single point, 5 runs (18 atoms, spin-polarised): from 8 s (75 k-points) to 15 s (192 k-points) on 4 vCPUs (AMD EPYC), summing to 48 s.", "PBEsol+U search for the lowest filling of the orbitals, 2 runs (18 atoms, spin-polarised, light settings): 5 s (18 k-points) and 25 s (16 k-points) on 4 vCPUs (AMD EPYC).", "PBEsol+U relaxation (18 atoms, 75 k-points, spin-polarised, 5 steps): 15 s on 4 vCPUs (AMD EPYC).", "PBEsol+U single point with band energies (18 atoms, 192 k-points, bands at 60 k-points, spin-polarised): 11 s on 16 vCPUs (AMD EPYC).", "PBEsol+U single point with band energies (18 atoms, 192 k-points, bands at 17 k-points, spin-polarised): 18 s on 4 vCPUs (AMD EPYC).", "PBEsol+U DFPT permittivity and Born charges with their ground state (18 atoms, 75 k-points, further k-points of its own for the field's response, spin-polarised): 46 s on 16 vCPUs (AMD EPYC).", "phono3py and FourPhonon, phonon Boltzmann transport with three-phonon scattering and randomly sampled four-phonon processes, after a fit of force constants to given forces (18 atoms, 405 three-phonon q-points): 2.5 min on 16 vCPUs (AMD EPYC).", "Together these used 17 vCPU-hours."]}}